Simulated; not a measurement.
{"formula": "AgVI3", "space_group": "R-3", "property": "effective masses", "method": {"name": "r²SCAN+U+rVV10 without spin–orbit coupling or phonons, as the bare bands' conductivity masses, averaged over each edge's carriers at 300 K", "program": "The DFT code and BoltzTraP2 26.3.1", "known_error": "We have no test on magnets, whose masses depend strongly on the functional and the U."}, "notes": ["A carrier's mass is the harmonic mean over directions.", "The distance to the next band is the least at one k-point, among the states within 0.1 eV of the edge.", "A density-of-states mass is that of one band with both spins which would hold as many carriers.", "Spin–orbit coupling on its heavy atoms can change the masses markedly.", "The moments are held in their order, which a real crystal may have lost at 300 K. Another order, even of nearly the same energy, can halve or double a heavy mass.", "These masses can depend strongly on the U, and with the same U two codes differed by a quarter in one of our tests. Real carriers in such a crystal may hop as small polarons, which are left out.", "Coordinates of k are in the reciprocal axes of the conventional cell.", "The remaining notes are on the crystal's structure and ground state.", "In our tests on five chlorides and bromides, the gap in r²SCAN with a U was up to 1.5 eV too narrow.", "r²SCAN+U+rVV10 can choose the wrong magnetic order, or give one to a crystal that really has none."], "caution": "Some of these results are doubtful; see the notes after them.", "values": {"electron_mass_mₑ": 1.8, "electron_masses_by_direction_mₑ": {"in the ab plane": 1.7, "along c": 1.8}, "electron_density_of_states_mass_mₑ": 3.7, "effective_density_of_conduction_states_at_300_K_per_cm3": 1.8e+20, "conduction_bottom_at": "near k = (0.38, −0.29, 1.17)", "distance_to_the_next_conduction_band_of_its_spin_eV": 0.01, "distance_to_the_conduction_bottom_of_the_other_spin_eV": 0.07, "hole_mass_mₑ": 2.6, "hole_masses_by_direction_mₑ": {"in the ab plane": 2.0, "along c": 6.5}, "hole_density_of_states_mass_mₑ": 4.3, "effective_density_of_valence_states_at_300_K_per_cm3": 2.2e+20, "valence_top_at": "zone-boundary point k = (0.5, 0, 0.5)", "distance_to_the_next_valence_band_of_its_spin_eV": 0.01, "distance_to_the_valence_top_of_the_other_spin_eV": 0.64}, "structure": {"cell": {"a": 7.399, "c": 20.223}, "sites": [["Ag", "6c", 0, 0, 0.0725], ["V", "6c", 0, 0, 0.3342], ["I", "18f", -0.0029, 0.3683, 0.0821]], "relaxed_in": "r²SCAN+U+rVV10 (U = 1 eV on V)", "starting_structure": "a calculated one, made by putting other elements into a structure from the Materials Project or the Crystallography Open Database and relaxing it with the learned potential PET-OMat"}, "ground_state": {"method": "r²SCAN+U+rVV10", "program": "dft", "energy_above_hull_meV_per_atom": 24, "magnetic_order": "ferromagnetic", "kind_of_order_is_decided_in_this_method": false}, "notes_on_the_results": {"notes": ["HSE06 puts the conduction bottom at zone-boundary point k = (0, 0.5, 1), so the electrons' masses may differ from these.", "The remaining notes are on the crystal's structure and ground state.", "The magnetic order is undecided, since the lowest states are too close to rank with confidence.", "The gap depends on the order: in r²SCAN+U+rVV10 and on the same k-points, another state, with opposed spins and no net moment, has a gap that is 0.13 eV wider."]}, "run_times": {"this_property": ["r²SCAN+U+rVV10 single point with band energies, 6 runs (10 atoms, 128 k-points, spin-polarised): from 11 s (bands at 1 k-point) to 76 s (bands at 320 k-points) on 16 vCPUs (Intel Xeon), summing to 4.3 min.", "BoltzTraP2, band interpolation and Boltzmann transport (10 atoms, 11 bands, 528 irreducible k-points): 9 s on 4 vCPUs (AMD EPYC).", "Together these used 70 vCPU-minutes."]}}